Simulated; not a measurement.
{"formula": "NaZrBr4", "space_group": "P2/m", "property": "refractive index and optical absorption", "method": {"name": "r²SCAN+rVV10 by independent particles, moved to HSE06's gap, without excitons, local fields, phonons or spin–orbit coupling", "program": "dft", "known_error": "We have no test on magnets, and in our tests on 54 other crystals with direct gaps over 1.2 eV, it missed the refractive index measured below the gap by 3% on average."}, "notes": ["The onsets share the error of HSE06's gap. We have no test on such magnets, and in our tests on 44 magnetic insulators of 3d metals HSE06 missed the measured gap by 0.7 eV on average.", "The remaining notes are on the crystal's structure and ground state.", "Without a U, the gap in r²SCAN+rVV10 of a compound with moments on an open d shell can be several times too narrow.", "r²SCAN+rVV10 can choose the wrong magnetic order, or give one to a crystal that really has none."], "caution": "Some of these results are doubtful; see the notes after them.", "values": {"refractive_index_at_long_wavelengths": 2.07, "electronic_permittivity": 4.3, "refractive_index_at_589_nm": 2.34, "refractive_index_at_589_nm_by_polarisation": {"at 20° from a": 1.91, "at 23° from c": 2.01, "along b": 2.97}, "birefringence_at_long_wavelengths": 0.375, "birefringence_at_589_nm": 1.063, "abbe_number": null, "onset_of_direct_absorption_at_1_per_μm_eV": 1.59, "onset_above_band_gap_eV": 0.3, "onset_of_direct_absorption_at_10_per_μm_eV": 2.37, "direct_absorption_at_589_nm_per_μm": 1.5, "efficiency_of_an_ideal_solar_cell_0.5_μm_thick_by_direct_absorption_percent": 18.4}, "structure": {"cell": {"a": 6.388, "b": 3.783, "c": 7.202, "beta": 92.98}, "sites": [["Na", "1a", 0, 0, 0], ["Zr", "1f", 0, 0.5, 0.5], ["Br", "2m", 0.2533, 0, 0.3474], ["Br", "2n", 0.2493, 0.5, 0.8052]], "relaxed_in": "r²SCAN+rVV10", "starting_structure": "a calculated one from the Alexandria database"}, "ground_state": {"method": "r²SCAN+rVV10", "program": "dft", "energy_above_hull_meV_per_atom": 59, "magnetic_order": "antiferromagnetic"}, "notes_on_the_results": {"notes": ["Every transition is moved up by 0.90 eV, which makes the least direct gap 1.57 eV, as in HSE06. The band gap in HSE06 is 1.29 eV, and without phonons nothing is absorbed between the two.", "The transition across r²SCAN+rVV10's least direct gap is forbidden or nearly so: its Kane energy 2|p|²/m is under 0.01 eV. The first transition at that point whose mean Kane energy is 1 eV or more lies 0.85 eV higher.", "Some polarisation reaches 1 per μm at 1.57 eV, and each has done so by 4.40 eV. But they don't all reach it at once until 4.76 eV.", "Up to 9 eV, the mean ε₂, smoothed by 0.1 eV, has peaks of 5.3 at 2.5 eV, 0.23 at 4.1 eV, 5.0 at 5.3 eV and 4.8 at 7.7 eV.", "Light of 589 nm lies above the direct gap, so the index there is the real part of a complex one, which we haven't tested and which can change fast with the wavelength. The mean index doesn't rise from 656 nm to 486, where it is 2.26 and 1.65, so it has no Abbe number.", "Sunlight (AM1.5G) offers 36.0 mA/cm² above the band gap of 1.29 eV, of which a film 500 nm thick on a mirror, with no reflection at its front, absorbs 20.4 by direct transitions. With only the radiative loss of a perfect absorber with that gap, a film's efficiency would be 18.4%. That is as uncertain as the absorption near the edge.", "The shift exceeds the gap that it corrects, so the strength of the absorption near the edge is uncertain. Where that absorption is strong, the index is uncertain too, even at long wavelengths. In a magnet one shift for all transitions is crude, and those within an ion's own shell, which colour many such crystals, are missing. Local fields would lower the index and the absorption most for light polarised perpendicular to its layers. In our tests on four layered semiconductors, that index less the one within the layers was 0.2 to 0.6 too high, so a large birefringence may be half the real one, and a small one many times too small or of the wrong sign."]}, "run_times": {"this_property": ["HSE06 single point with band energies (12 atoms, 30 k-points, bands at 5 k-points, spin-polarised): 51 s on 16 vCPUs (Intel Xeon).", "r²SCAN+rVV10 single point with independent-particle optics (12 atoms, 120 k-points, 60-point k-mesh for the optics, 121 bands, k·p interpolation between the k-points, spin-polarised): 83 s on 16 vCPUs (Intel Xeon).", "r²SCAN+rVV10 single point with independent-particle optics (12 atoms, 120 k-points, 1 k-point for the optics, 30 empty bands, spin-polarised): 42 s on 16 vCPUs (Intel Xeon).", "Together these used 47 vCPU-minutes."]}}